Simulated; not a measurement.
{"material": "amorphous SiO₂/largely crystalline HfO₂ with an oxide layer of 50% Ta and 50% V", "family": "dipole layers between amorphous silica and largely crystalline hafnia", "design": {"dopant": "Ta", "codopant": "V", "share": 50}, "added_cations_1e14_per_cm2": {"Ta": 3.63, "V": 3.63}, "method": "Learned potentials made this structure. NEP89 quenched the two films, and PET-MAD relaxed them, and then, with every mass set to 25 u, melted the middle of the stack at 5000 K, held it at 3200 K for 4.5 ps, cooled it to 1400 K in 9 ps and then to 100 K, and relaxed it. r²SCAN at 500 eV (PAW, Γ point, dipole correction) then relaxed it for up to 12 steps, towards 0.12 eV/Å. Atoms tagged 0 stayed where the potentials put them, and those tagged 2 moved as one body. The undoped stacks' and crystalline oxides' values were calculated beforehand in the DFT code, with the same PAW files. A threshold shift is the vacuum step of a blank, which is the same stack with a layer of HfO₂, less this stack's.", "check_against_measurements": "This method missed its check: for six elements, differences between mean shifts were 0.32 V off, where 0.25 was allowed and predicting no change gives 0.44. That supports a large change's direction, and not its size. The other quantities are unchecked. No measured shift was compared for V.", "limits": "There is no silicon channel, gate metal or fixed charge, and the layer was put at the interface by hand. The potentials have no explicit long-range electrostatics. PET-MAD's energies favour large dipoles more than r²SCAN's do, so it probably exaggerates differences between layers. The slab's free faces can set its gap. The melt's height is fixed by an assumed volume for each oxide, which the added thickness mostly repeats.", "note": "This is one small glass. Its step scatters from glass to glass by 0.6 to 1.2 V, depending on the layer, so only the mean of many is a prediction. A state's shares are as the DFT code divides it among the atoms, and another division would give other shares.", "zero_of_the_shifts": "The blank only adds HfO₂ to HfO₂, which should shift nothing, yet its vacuum step lies 0.26 ± 0.05 V from that of the stack with no layer, for an unknown cause. So the zero of these shifts is unsure by about that much, and those from the blank were mostly more negative than the measured ones.", "threshold_shift_of_all_cells_V": {"mean": -0.324, "standard_error": 0.056, "cells": 124, "mean_from_the_stack_with_no_layer": -0.07}, "r2SCAN": {"vacuum_step_hafnia_less_silica_eV": -0.954, "slab_gap_eV": 2.307, "highest_filled_state_shares": {"Si": 0.0, "O": 0.95, "Hf": 0.05, "Ta": 0.0, "V": 0.0}, "lowest_empty_state_shares": {"Si": 0.0, "O": 0.25, "Hf": 0.01, "Ta": 0.01, "V": 0.72}, "threshold_shift_V": -0.313, "largest_force_left_eV_per_angstrom": 0.103, "dopants": {"Ta": {"effective_coordination_number": 5.03, "oxygen_bond_angstrom": 1.945, "share_of_its_oxygens_on_Si": 0.26, "share_of_its_oxygens_on_Hf": 0.47}, "V": {"effective_coordination_number": 3.78, "oxygen_bond_angstrom": 1.725, "share_of_its_oxygens_on_Si": 0.13, "share_of_its_oxygens_on_Hf": 0.67}}, "Si_O_Si_bridges": 44, "oxygens_on_one_Si": 8, "O_O_bonds": 0}, "structure_from_the_learned_potentials": {"cell_angstrom": [10.5, 10.5, 30.0], "elements": "Si O Si O O O O O O Si O O Si O O O Si O O O Si O O O Si O O O O O Si O Si Si Si Si Si Si O O O O O Si Si O O O Si O O Si O Si Si O O Si O Si O O O O Si O O O O O Si O O O O Hf O O O O Hf O O Hf O Hf Hf O O O O O Hf O Hf O Hf O Hf Hf Hf O Hf O Hf O Hf O Hf O O Hf O O Hf O Hf O O O O O O Hf Hf Hf Hf O O O O Hf O O O O O O O O O Hf O O O Ta O O O O O O O O O O O O O Ta O V O O O O Ta O Ta V V V", "tags": "1101011001111011100000001111101011110001110010010010100110011011100100011222211212221212111121121112121222112221121122111211122112222222111122121111111111111111111111111111", "positions_angstrom": [[7.159, 3.604, 11.195], [6.507, 3.38, 12.644], [9.562, 9.841, 6.568], [9.578, 6.622, 12.449], [8.583, 8.67, 5.96], [0.443, 3.185, 12.402], [10.235, 1.002, 10.904], [3.155, 3.699, 8.124], [9.185, 4.072, 5.864], [3.091, 6.852, 11.042], [1.098, 9.582, 9.707], [10.457, 9.063, 11.94], [7.591, 8.553, 9.766], [2.905, 9.26, 7.856], [3.388, 0.378, 9.794], [6.001, 3.732, 9.992], [2.671, 9.472, 9.412], [1.441, 1.63, 7.559], [7.373, 2.01, 6.043], [2.531, 6.176, 7.573], [7.741, 3.559, 6.495], [5.068, 5.57, 7.853], [2.299, 7.861, 5.633], [6.284, 1.317, 8.315], [10.292, 9.922, 10.585], [1.337, 2.867, 9.883], [8.984, 9.369, 9.833], [4.801, 2.251, 14.219], [6.473, 0.742, 12.68], [8.574, 0.166, 7.585], [5.927, 9.857, 12.01], [7.752, 3.458, 8.15], [3.542, 0.826, 11.336], [6.852, 2.59, 9.153], [3.818, 2.541, 15.451], [5.572, 2.089, 12.829], [7.122, 0.737, 7.058], [2.515, 6.272, 5.956], [0.587, 4.054, 7.579], [3.322, 8.236, 10.238], [4.502, 2.092, 11.599], [3.374, 5.646, 9.988], [2.121, 0.061, 5.655], [1.067, 1.28, 5.99], [8.105, 6.265, 11.892], [4.037, 5.784, 5.479], [10.129, 0.573, 5.656], [1.579, 6.882, 11.657], [3.575, 5.255, 8.408], [0.416, 9.106, 7.08], [9.371, 6.698, 15.335], [7.108, 8.424, 6.659], [8.236, 4.774, 11.287], [5.492, 5.781, 6.293], [1.964, 9.177, 6.53], [6.454, 9.506, 10.492], [4.295, 10.066, 12.053], [1.657, 3.068, 8.295], [7.347, 8.009, 8.219], [0.867, 2.118, 11.258], [7.696, 7.23, 10.674], [6.373, 9.893, 6.5], [4.121, 6.7, 12.339], [2.089, 1.219, 11.91], [0.358, 7.602, 12.461], [0.985, 2.749, 5.281], [1.237, 5.369, 5.408], [7.762, 2.241, 10.482], [6.233, 7.219, 6.027], [6.572, 4.59, 5.967], [0.334, 4.105, 5.978], [6.935, 6.221, 13.017], [1.429, 10.053, 15.908], [2.336, 8.115, 22.898], [0.573, 3.182, 24.714], [4.085, 7.002, 23.185], [5.83, 5.595, 22.699], [2.46, 3.792, 19.083], [4.12, 1.496, 21.116], [7.589, 0.375, 24.65], [5.813, 10.485, 20.599], [4.081, 3.186, 24.712], [0.579, 0.373, 24.656], [4.078, 1.751, 23.187], [9.327, 1.343, 19.125], [0.585, 6.999, 23.192], [9.31, 5.241, 20.567], [7.576, 3.185, 24.709], [7.857, 7.959, 17.184], [9.191, 6.487, 18.941], [0.577, 9.423, 20.864], [7.576, 9.432, 20.91], [9.327, 4.334, 24.287], [0.652, 1.49, 20.977], [5.845, 5.333, 20.524], [2.323, 0.338, 22.702], [9.318, 10.5, 20.608], [4.14, 4.084, 20.902], [7.681, 2.567, 19.255], [2.326, 4.334, 24.287], [2.301, 0.01, 20.579], [5.828, 2.866, 22.892], [0.529, 7.93, 19.356], [4.077, 5.626, 24.653], [0.574, 1.748, 23.185], [4.091, 8.434, 24.713], [7.572, 7.974, 19.41], [0.393, 6.726, 21.027], [5.83, 4.336, 24.281], [7.584, 8.434, 24.711], [5.835, 8.118, 22.89], [3.885, 8.006, 19.144], [0.614, 4.202, 20.786], [9.328, 5.594, 22.706], [2.355, 5.267, 20.583], [7.485, 4.12, 20.63], [9.338, 9.587, 24.282], [9.338, 8.116, 22.898], [5.427, 6.179, 15.315], [1.159, 5.421, 14.876], [9.302, 9.055, 19.128], [0.589, 8.431, 24.719], [4.193, 6.682, 20.872], [0.262, 3.59, 14.325], [0.584, 2.677, 19.324], [7.58, 1.75, 23.181], [5.837, 9.584, 24.282], [7.562, 6.681, 21.038], [3.997, 9.44, 20.761], [5.832, 0.342, 22.699], [7.576, 5.627, 24.659], [7.584, 7.002, 23.186], [4.081, 0.375, 24.655], [2.326, 2.862, 22.902], [9.333, 0.341, 22.695], [2.321, 5.59, 22.703], [5.72, 1.505, 19.16], [6.356, 8.655, 12.984], [2.359, 7.63, 15.971], [2.674, 1.376, 19.122], [0.579, 5.623, 24.664], [2.336, 9.584, 24.287], [7.57, 1.438, 21.006], [9.327, 2.869, 22.893], [5.825, 8.93, 19.231], [3.292, 9.349, 15.878], [4.24, 9.049, 17.341], [9.384, 3.796, 19.089], [4.315, 8.642, 14.497], [5.473, 3.994, 18.767], [2.169, 9.139, 18.978], [6.278, 6.337, 18.794], [3.442, 0.992, 15.99], [7.73, 2.602, 17.112], [4.082, 6.359, 17.665], [0.192, 7.3, 17.205], [8.704, 3.649, 14.494], [0.896, 1.845, 17.384], [7.598, 5.275, 16.78], [5.408, 5.313, 17.143], [10.114, 4.015, 16.516], [1.374, 1.283, 15.926], [0.089, 1.647, 14.872], [2.185, 6.672, 19.23], [2.24, 2.878, 15.077], [0.776, 7.922, 13.996], [4.077, 2.658, 19.549], [4.486, 3.679, 16.388], [5.386, 7.149, 13.681], [0.852, 6.967, 15.46], [8.503, 3.805, 16.197], [8.899, 6.724, 16.959]]}, "structure_after_r2SCAN": {"cell_angstrom": [10.5, 10.5, 30.0], "elements": "Si O Si O O O O O O Si O O Si O O O Si O O O Si O O O Si O O O O O Si O Si Si Si Si Si Si O O O O O Si Si O O O Si O O Si O Si Si O O Si O Si O O O O Si O O O O O Si O O O O Hf O O O O Hf O O Hf O Hf Hf O O O O O Hf O Hf O Hf O Hf Hf Hf O Hf O Hf O Hf O Hf O O Hf O O Hf O Hf O O O O O O Hf Hf Hf Hf O O O O Hf O O O O O O O O O Hf O O O Ta O O O O O O O O O O O O O Ta O V O O O O Ta O Ta V V V", "tags": "1101011001111011100000001111101011110001110010010010100110011011100100011222211212221212111121121112121222112221121122111211122112222222111122121111111111111111111111111111", "positions_angstrom": [[7.28, 3.44, 11.236], [6.66, 3.13, 12.686], [9.562, 9.841, 6.568], [9.663, 6.513, 12.347], [8.583, 8.67, 5.96], [0.498, 3.016, 12.387], [10.36, 0.858, 10.874], [3.155, 3.699, 8.124], [9.185, 4.072, 5.864], [3.175, 6.746, 11.059], [1.17, 9.364, 9.766], [10.554, 8.973, 12.035], [7.647, 8.417, 9.781], [2.905, 9.26, 7.856], [3.469, 0.221, 9.813], [6.096, 3.668, 10.078], [2.735, 9.332, 9.43], [1.441, 1.63, 7.559], [7.373, 2.01, 6.043], [2.531, 6.176, 7.573], [7.741, 3.559, 6.495], [5.068, 5.57, 7.853], [2.299, 7.861, 5.633], [6.284, 1.317, 8.315], [10.374, 9.765, 10.634], [1.37, 2.818, 9.878], [9.047, 9.225, 9.895], [4.849, 1.864, 14.117], [6.627, 0.479, 12.672], [8.574, 0.166, 7.585], [5.989, 9.613, 12.053], [7.752, 3.458, 8.15], [3.662, 0.674, 11.34], [6.896, 2.556, 9.164], [3.874, 2.08, 15.359], [5.734, 1.824, 12.791], [7.122, 0.737, 7.058], [2.515, 6.272, 5.956], [0.587, 4.054, 7.579], [3.447, 8.102, 10.213], [4.714, 1.876, 11.522], [3.383, 5.545, 9.993], [2.121, 0.061, 5.655], [1.067, 1.28, 5.99], [8.213, 6.093, 11.816], [4.037, 5.784, 5.479], [10.129, 0.573, 5.656], [1.682, 6.827, 11.683], [3.575, 5.255, 8.408], [0.416, 9.106, 7.08], [9.444, 6.104, 15.216], [7.108, 8.424, 6.659], [8.386, 4.582, 11.279], [5.492, 5.781, 6.293], [1.964, 9.177, 6.53], [6.485, 9.306, 10.52], [4.36, 9.905, 12.11], [1.657, 3.068, 8.295], [7.347, 8.009, 8.219], [0.965, 1.996, 11.227], [7.762, 7.026, 10.586], [6.373, 9.893, 6.5], [4.217, 6.503, 12.318], [2.227, 1.158, 11.885], [0.432, 7.478, 12.49], [0.985, 2.749, 5.281], [1.237, 5.369, 5.408], [7.844, 2.113, 10.433], [6.233, 7.219, 6.027], [6.572, 4.59, 5.967], [0.334, 4.105, 5.978], [7.07, 5.988, 12.963], [1.521, 9.573, 15.862], [2.375, 7.291, 22.798], [0.612, 2.357, 24.613], [4.124, 6.177, 23.085], [5.87, 4.771, 22.599], [2.515, 3.068, 18.99], [4.154, 0.706, 21.001], [7.628, -0.45, 24.55], [5.864, 9.704, 20.495], [4.12, 2.361, 24.612], [0.618, -0.452, 24.556], [4.118, 0.926, 23.087], [9.394, 0.584, 19.028], [0.624, 6.174, 23.092], [9.349, 4.465, 20.455], [7.616, 2.36, 24.609], [7.912, 7.238, 17.087], [9.279, 5.727, 18.816], [0.611, 8.63, 20.807], [7.623, 8.643, 20.82], [9.366, 3.51, 24.186], [0.68, 0.693, 20.894], [5.886, 4.541, 20.424], [2.362, -0.486, 22.601], [9.363, 9.723, 20.512], [4.18, 3.288, 20.836], [7.743, 1.792, 19.158], [2.366, 3.509, 24.186], [2.318, -0.748, 20.487], [5.868, 2.042, 22.791], [0.568, 7.172, 19.293], [4.116, 4.801, 24.553], [0.614, 0.924, 23.084], [4.13, 7.609, 24.613], [7.64, 7.194, 19.322], [0.45, 5.915, 20.929], [5.869, 3.511, 24.18], [7.624, 7.61, 24.611], [5.874, 7.294, 22.79], [3.892, 7.304, 19.067], [0.659, 3.417, 20.689], [9.367, 4.77, 22.606], [2.396, 4.514, 20.475], [7.52, 3.32, 20.528], [9.377, 8.762, 24.182], [9.377, 7.292, 22.798], [5.534, 5.722, 15.246], [1.306, 5.006, 14.78], [9.352, 8.3, 19.036], [0.629, 7.607, 24.619], [4.238, 5.89, 20.752], [0.359, 3.18, 14.334], [0.639, 1.923, 19.261], [7.619, 0.926, 23.08], [5.877, 8.759, 24.182], [7.624, 5.878, 20.935], [4.026, 8.682, 20.666], [5.871, -0.483, 22.599], [7.615, 4.802, 24.558], [7.624, 6.177, 23.086], [4.12, -0.45, 24.555], [2.365, 2.038, 22.801], [9.372, -0.483, 22.595], [2.36, 4.766, 22.603], [5.765, 0.758, 19.06], [6.406, 8.386, 12.988], [2.491, 7.164, 15.927], [2.657, 0.652, 19.035], [0.618, 4.799, 24.563], [2.375, 8.76, 24.187], [7.61, 0.635, 20.894], [9.366, 2.044, 22.793], [5.877, 8.111, 19.168], [3.394, 8.922, 15.92], [4.256, 8.638, 17.431], [9.425, 3.039, 18.979], [4.487, 8.276, 14.576], [5.463, 3.289, 18.664], [2.162, 8.409, 18.889], [6.415, 5.537, 18.697], [3.523, 0.546, 15.916], [7.814, 1.908, 17.015], [4.205, 5.821, 17.561], [0.272, 6.675, 17.111], [8.777, 3.015, 14.45], [0.906, 1.356, 17.238], [7.644, 4.615, 16.622], [5.515, 4.741, 17.043], [10.17, 3.551, 16.437], [1.445, 0.794, 15.801], [0.226, 1.169, 14.688], [2.234, 5.929, 19.123], [2.306, 2.437, 15.02], [0.782, 7.61, 14.065], [4.113, 1.911, 19.46], [4.562, 3.184, 16.294], [5.5, 6.818, 13.679], [0.984, 6.523, 15.424], [8.567, 3.149, 16.136], [8.989, 6.037, 16.821]]}, "run_times": ["melt and quench of 2 cells with the learned potential PET-MAD, 64 runs (172 atoms): 1,992 to 7,139 s each on 4 vCPUs (AMD EPYC, Intel Xeon).", "r²SCAN relaxation, 128 runs (172 atoms): 123 to 1,000 s each on 16 vCPUs (AMD EPYC, Intel Xeon).", "HSE06 single point, 4 runs (172 atoms): 624 to 1,039 s each on 16 vCPUs (AMD EPYC, Intel Xeon)."]}